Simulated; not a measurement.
{"formula": "PaBr3Cl", "space_group": "Cmcm", "property": "band gap", "method": {"name": "HSE06, without phonons or spin–orbit coupling", "program": "dft", "known_error": "We have no test on such magnets, and in our tests on four magnetic dioxides of actinides HSE06 missed the measured gap by 0.3 eV on average."}, "notes": ["HSE06 with spin–orbit coupling isn't set up here for magnets.", "Spin–orbit coupling, which is left out, splits a partly filled f shell, and may change this gap markedly.", "Coordinates of k are in the reciprocal axes of the conventional cell.", "The remaining notes are on the crystal's structure and ground state.", "Few compounds of Pa have been made, so a missing competing phase is likelier than usual.", "A partly filled 5f shell has several states in r²SCAN, and a calculation can end in one that is up to 0.1 eV per atom above the lowest, with another gap and another ranking of the magnetic orders.", "r²SCAN puts the filled 5f levels of protactinium too high and the empty ones too low, so the real gap may be much wider than r²SCAN's, as it was by 1.5 to 2 eV in our tests of three dioxides.", "r²SCAN+rVV10 can choose the wrong magnetic order, or give one to a crystal that really has none."], "caution": "Some of these results are doubtful; see the notes after them.", "structure": {"cell": {"a": 9.357, "b": 8.464, "c": 8.603}, "sites": [["Pa", "4a", 0, 0, 0], ["Br", "4c", 0, 0.2259, 0.25], ["Br", "8e", 0.2886, 0, 0], ["Cl", "4c", 0, 0.799, 0.25]], "relaxed_in": "r²SCAN+rVV10", "starting_structure": "a calculated one from the Alexandria database"}, "values": {"band_gap_eV": 2.95, "gap_type": "indirect, but nearly direct", "valence_top_at": "zone-boundary point k = (0.5, 0.5, 0.5)", "conduction_bottom_at": "zone-boundary point k = (1, 0, 0.5)", "least_direct_gap_eV": 2.97, "least_direct_gap_at": "zone-boundary point k = (1, 0, 0.5)", "band_gap_with_spin_orbit_eV": null}, "ground_state": {"method": "r²SCAN+rVV10", "program": "dft", "energy_above_hull_meV_per_atom": 73, "band_gap_eV": 0.91, "magnetic_order": "antiferromagnetic"}, "notes_on_the_results": {"notes": ["HSE06's state is the lower of two that were found with the d or f orbitals filled differently, by 8 meV per atom.", "The remaining notes are on the crystal's structure and ground state.", "The ground state's moments on protactinium are the spins alone, without the orbital moments that spin–orbit coupling brings. The real moments on protactinium, and their order, may be quite different, or they may vanish."]}, "run_times": {"this_property": ["HSE06 single point with band energies, 2 runs (10 atoms, 32 k-points, bands at 1 k-point, spin-polarised): 3.4 to 4.6 min each on 16 vCPUs (Intel Xeon).", "PBEsol+U single point, 2 runs (10 atoms, 8 k-points, spin-polarised): 18 to 34 s each on 4 vCPUs (Intel Xeon).", "PBEsol+U search for the lowest filling of the orbitals (10 atoms, 8 k-points, spin-polarised, light settings): 48 s on 4 vCPUs (Intel Xeon).", "Together these used 2.3 vCPU-hours."]}}